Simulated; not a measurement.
{"formula": "K7BaLu2B15O30", "space_group": "R32", "property": "elastic stiffness", "method": {"name": "r²SCAN, from the stresses under strains of about 1% with the atoms relaxed, at 0 K", "program": "dft", "known_error": "In our tests of r²SCAN on semiconductors and insulators without moments, the bulk modulus was typically 6% from the measured one (167 crystals), and the shear modulus 4%, mostly too high (57)."}, "notes": ["The constants are the independent ones, in Voigt's notation, with x along a and y in the plane of a and b.", "The first three moduli are a polycrystal's, as Hill's means of Reuss's and Voigt's bounds, and they give the sound speeds and the Debye temperature. The hydrostatic bulk modulus is a single crystal's, in the limit of zero pressure. The minimum conductivity is Cahill's estimate of what vibrations alone would carry in the same solid fully disordered, at high temperature, and isn't the crystal's.", "An elastically stable crystal can still have unstable vibrations.", "The remaining notes are on the crystal's structure and ground state.", "The gap in r²SCAN is typically 20 to 30% too narrow, by our tests."], "caution": "Some of these results are doubtful; see the notes after them.", "values": {"bulk_modulus_GPa": 58.8, "shear_modulus_GPa": 15.6, "young_modulus_GPa": 43.1, "poisson_ratio": 0.38, "elastically_stable": true, "elastic_constants_GPa": {"C11": 77.7, "C12": 46.8, "C13": 47.3, "C33": 93.1, "C44": 35.8, "C14": 20.1}, "density_g_per_cm3": 3.07, "hydrostatic_bulk_modulus_GPa": 58.5, "bulk_modulus_bounds_GPa": [58.5, 59.0], "shear_modulus_bounds_GPa": [6.7, 24.5], "universal_anisotropy_index": 13, "bulk_over_shear_modulus": 3.76, "young_moduli_along_x_y_z_GPa": [15.0, 15.0, 57.2], "linear_compressibilities_along_x_y_z_per_TPa": [6.44, 6.44, 4.2], "longitudinal_sound_speed_km_per_s": 5.1, "transverse_sound_speed_km_per_s": 2.26, "mean_sound_speed_km_per_s": 2.55, "debye_temperature_K": 316, "minimum_lattice_thermal_conductivity_W_per_m_K": 0.93}, "structure": {"cell": {"a": 12.936, "c": 15.73}, "sites": [["K", "3a", 0, 0, 0], ["K", "9d", 0.4892, 0, 0], ["K", "9e", 0.4649, 0, 0.5], ["Ba", "3b", 0, 0, 0.5], ["Lu", "6c", 0, 0, 0.2695], ["B", "9d", 0.7494, 0, 0], ["B", "18f", 0.0797, 0.544, 0.2869], ["B", "18f", 0.0998, 0.8713, 0.1312], ["O", "18f", 0.0047, 0.8179, 0.0761], ["O", "18f", 0.0086, 0.4756, 0.2183], ["O", "18f", 0.0356, 0.5964, 0.3408], ["O", "18f", 0.0364, 0.1448, 0.6318], ["O", "18f", 0.0634, 0.1652, 0.1976]], "relaxed_in": "r²SCAN", "starting_structure": "a measured one from the Crystallography Open Database"}, "ground_state": {"method": "r²SCAN", "program": "dft", "energy_above_hull_meV_per_atom": 4, "magnetic_order": "none"}, "notes_on_the_results": {"notes": ["The crystal is so anisotropic that its polycrystal's shear modulus, and what follows from that, is only a rough guide."]}, "run_times": {"this_property": ["r²SCAN relaxation in a fixed cell for the elastic constants, 5 runs (55 atoms, 32 k-points): from 39 s (5 steps) to 3.4 min (6 steps) on 16 vCPUs, summing to 7.8 min."]}}